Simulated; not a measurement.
{"material": "amorphous Si₈₅C₁₅ at 2.435 g/cm³", "family": "covalent amorphous films", "design": {"base": "Si", "second": "C", "second_percent": 15, "third": null, "third_percent": 0, "fourth": null, "fourth_percent": 0, "packing": 102}, "nominal_atomic_percent": {"C": 15.0, "Si": 85.0}, "method": "One cell of this glass, which learned potentials quenched from the melt and DFT then relaxed. One cell's values scatter about the glass's. Springs hindered gas molecules from forming while it was hot, and where there is Si they also hinder any O from bonding to C or H. The density is an input. So fast a quench leaves far more dangling bonds than a real film has, and the composition may really crystallise or unmix. VASP then calculated the cells in r²SCAN+rVV10 at one k-point, without spin. A cell counts as relaxed if no force is over 0.15 eV/Å. A learned potential proposes how the ions follow a strain or a field, and directions in which it slides are pinned. That can leave one cell's modulus a fifth too high. The moduli are Voigt's averages, an upper bound. Neighbours are counted within 0.4 Å of the sum of their covalent radii but not across four-membered rings, and their means are over the atoms other than hydrogen. The mean bond length averages each kind of bond's median, and leaves out bonds to hydrogen. The formation energy is from the elements' crystals and molecules, whose runs had their own cutoff and k-meshes, with no correction. The electrons' responses are plain r²SCAN's. The spectrum is of independent electrons on a finer mesh, with the empty bands raised by HSE06's shift. The index is at 633 nm, from ε∞ in a finite field, with that spectrum's dispersion. A defect's absorption can pull a cell's index below √ε∞.", "check_against_measurements": {"summary": "Against measurements on deposited films, at their measured densities, this method's mean error, and its root-mean-square error in a change, were: Young's modulus 15% high and 31% (9 cases, and 4 with no value); index 31% high and 76% (10 cases, and 7 with no value); dielectric constant κ 4% low and 23% (13 cases, and 1 with no value). Over amorphous materials of all sorts, they were 1% high and 2% for 50 bond lengths, and 1% high and 13% for 53 coordination numbers. The index did no better than predicting no change. No formation energy or thermal conductivity was compared.", "properties": {"Young's modulus": {"bar": "missed, with an error in a change of 31%, against a bar of 22% and 143% for predicting no change", "least_change_taken_as_resolved": "37%"}, "dielectric constant κ": {"bar": "missed, with an error in a change of 23%, against a bar of 15% and 40% for predicting no change", "least_change_taken_as_resolved": "27%"}, "mean bond length": {"bar": "missed, with an error in a change of 2.7% among films, against a bar of 2% and 22% for predicting no change", "least_change_taken_as_resolved": "4%"}, "mean coordination number": {"bar": "missed, with an error in a change of 13% (15% among films), against a bar of 10% and 69% for predicting no change", "least_change_taken_as_resolved": "17%"}}, "failed": {"refractive index": "an error in a change of 76%, against a bar of 3.5% and 18% for predicting no change"}}, "atoms_in_the_cell": {"C": 15, "Si": 85}, "density_g_per_cm3": 2.435, "youngs_modulus_gpa": 136.936, "mean_coordination": 3.96, "mean_bond_length_angstrom": 2.217, "formation_energy_ev_per_atom": 0.245, "pressure_gpa": 0.69, "bulk_modulus_gpa": 94.475, "shear_modulus_gpa": 54.408, "failures": [], "structure_from_the_learned_potential": {"cubic_cell_side_angstrom": 12.053, "positions_angstrom": {"C": [[3.728, 2.401, 7.52], [5.035, 1.933, 4.731], [4.916, 4.78, 6.226], [2.256, 5.087, 7.955], [7.433, 3.457, 4.411], [5.323, 3.941, 2.138], [5.38, 10.925, 3.876], [5.438, 1.387, 9.864], [7.616, 0.409, 5.328], [3.479, 1.632, 1.885], [6.654, 1.248, 2.372], [4.807, 4.549, 9.453], [6.749, 2.541, 7.28], [9.575, 1.665, 3.213], [4.945, 11.852, 6.853]], "Si": [[3.158, 11.702, 6.05], [6.423, 8.54, 0.34], [8.113, 1.301, 6.958], [7.537, 3.654, 8.681], [11.438, 8.876, 4.105], [0.445, 8.098, 8.212], [2.772, 7.533, 5.11], [5.806, 6.384, 6.73], [2.484, 1.556, 8.645], [4.689, 5.767, 10.889], [5.893, 3.173, 10.297], [8.306, 0.078, 9.059], [5.771, 0.198, 5.199], [4.721, 8.361, 6.088], [5.015, 3.999, 0.325], [10.498, 7.907, 9.432], [8.455, 10.766, 5.63], [6.363, 11.452, 2.368], [0.343, 11.987, 10.466], [11.459, 3.121, 8.024], [2.492, 0.288, 2.401], [7.716, 10.237, 7.856], [1.744, 9.871, 9.005], [6.778, 0.405, 10.803], [3.745, 10.888, 11.227], [5.012, 2.192, 2.778], [11.335, 11.597, 7.165], [6.041, 3.299, 5.669], [9.574, 2.484, 1.481], [3.482, 10.823, 3.859], [10.287, 9.494, 11.126], [6.935, 4.502, 2.915], [0.703, 8.633, 2.157], [7.828, 1.645, 3.84], [1.014, 4.38, 6.832], [0.574, 5.634, 11.274], [3.212, 2.495, 0.269], [4.955, 7.838, 2.165], [3.398, 1.923, 5.683], [7.942, 8.712, 4.672], [11.792, 5.844, 5.545], [10.43, 5.808, 10.423], [2.0, 9.405, 11.291], [5.76, 9.047, 4.085], [7.993, 7.194, 6.491], [2.053, 3.561, 4.878], [3.858, 4.252, 7.852], [9.729, 4.494, 8.601], [5.787, 10.769, 0.172], [8.624, 4.659, 1.371], [4.93, 5.62, 2.973], [9.072, 4.294, 4.815], [0.591, 2.18, 9.746], [8.602, 10.996, 1.72], [3.647, 5.316, 4.889], [10.33, 12.007, 3.026], [0.598, 7.902, 5.884], [2.883, 8.696, 3.022], [1.204, 6.471, 1.418], [7.818, 1.078, 0.791], [8.299, 8.157, 8.645], [10.43, 1.626, 6.628], [8.782, 8.719, 0.848], [12.0, 5.451, 3.159], [0.119, 10.095, 0.402], [9.464, 8.013, 3.085], [9.727, 5.712, 3.072], [1.126, 3.396, 11.629], [10.416, 11.278, 9.482], [5.393, 10.149, 7.513], [8.717, 6.331, 11.857], [9.667, 5.627, 6.545], [11.904, 2.338, 1.157], [3.703, 1.033, 10.531], [0.41, 3.199, 3.302], [6.258, 5.622, 8.857], [0.259, 0.084, 1.617], [6.979, 7.155, 10.513], [1.532, 11.726, 7.665], [10.722, 10.862, 5.041], [5.279, 1.431, 7.951], [1.732, 6.317, 9.166], [10.591, 2.569, 4.499], [3.294, 7.571, 10.381], [4.075, 9.54, 9.335]]}}, "structure_relaxed_by_dft": {"cubic_cell_side_angstrom": 12.053, "positions_angstrom": {"C": [[3.708, 2.381, 7.529], [5.043, 1.934, 4.737], [4.914, 4.775, 6.243], [2.272, 5.121, 7.891], [7.448, 3.466, 4.435], [5.333, 3.952, 2.146], [5.382, 10.92, 3.863], [5.453, 1.342, 9.875], [7.622, 0.409, 5.347], [3.486, 1.64, 1.894], [6.653, 1.272, 2.386], [4.791, 4.485, 9.461], [6.744, 2.558, 7.298], [9.57, 1.689, 3.212], [4.946, 11.856, 6.842]], "Si": [[3.168, 11.684, 6.01], [6.482, 8.515, 0.354], [8.125, 1.322, 6.965], [7.523, 3.672, 8.7], [11.419, 8.892, 4.07], [0.429, 8.148, 8.198], [2.757, 7.541, 5.1], [5.784, 6.389, 6.773], [2.485, 1.491, 8.647], [4.589, 5.681, 10.878], [5.894, 3.131, 10.311], [8.336, 0.103, 9.052], [5.78, 0.196, 5.196], [4.708, 8.362, 6.091], [5.049, 3.969, 0.331], [10.523, 7.862, 9.454], [8.442, 10.754, 5.652], [6.39, 11.465, 2.377], [0.417, 11.828, 10.347], [11.487, 3.072, 8.014], [2.446, 0.348, 2.468], [7.712, 10.241, 7.892], [1.681, 9.907, 9.067], [6.811, 0.365, 10.811], [3.776, 10.86, 11.32], [5.03, 2.194, 2.801], [11.34, 11.548, 7.116], [6.048, 3.304, 5.679], [9.567, 2.504, 1.472], [3.479, 10.824, 3.824], [10.286, 9.493, 11.116], [6.952, 4.503, 2.933], [0.673, 8.801, 2.092], [7.832, 1.648, 3.852], [1.001, 4.381, 6.805], [0.647, 5.611, 11.175], [3.219, 2.48, 0.255], [4.974, 7.847, 2.172], [3.4, 1.913, 5.682], [7.939, 8.693, 4.704], [11.779, 5.9, 5.59], [10.489, 5.717, 10.375], [2.047, 9.314, 11.336], [5.767, 9.044, 4.105], [7.974, 7.192, 6.529], [2.056, 3.544, 4.879], [3.854, 4.229, 7.835], [9.742, 4.443, 8.57], [5.848, 10.741, 0.181], [8.645, 4.659, 1.383], [4.977, 5.639, 3.014], [9.092, 4.29, 4.85], [0.592, 2.115, 9.762], [8.606, 11.013, 1.757], [3.641, 5.32, 4.905], [10.325, 12.029, 3.047], [0.59, 7.974, 5.868], [2.871, 8.679, 2.98], [0.271, 6.649, 1.261], [7.813, 1.096, 0.802], [8.311, 8.159, 8.68], [10.443, 1.609, 6.606], [8.823, 8.792, 0.906], [12.009, 5.446, 3.221], [0.137, 10.282, 0.296], [9.444, 8.012, 3.113], [9.716, 5.725, 3.089], [1.132, 3.367, 11.625], [10.424, 11.207, 9.38], [5.38, 10.157, 7.516], [8.902, 6.333, 11.891], [9.65, 5.642, 6.566], [11.889, 2.363, 1.162], [3.711, 0.978, 10.543], [0.424, 3.206, 3.286], [6.235, 5.646, 8.914], [0.232, 0.138, 1.7], [7.104, 7.118, 10.563], [1.552, 11.687, 7.596], [10.695, 10.861, 5.02], [5.28, 1.427, 7.954], [1.795, 6.39, 9.076], [10.607, 2.577, 4.494], [3.375, 7.582, 10.304], [4.065, 9.616, 9.362]]}}, "run_times": ["melt and quenches on learned NEPs in LAMMPS, and an anneal on PET-MAD-S 1.6, 6 runs (100 atoms): 4,118 to 4,319 s each on 4 vCPUs (AMD EPYC).", "r²SCAN+rVV10 relaxation in VASP, 6 runs (100 atoms): 329 to 1,067 s each on 16 vCPUs (AMD EPYC, Intel Xeon).", "r²SCAN response to a field in VASP, 2 runs (100 atoms): 987 to 1,978 s each on 16 vCPUs (AMD EPYC, Intel Xeon).", "r²SCAN+rVV10 force constants in VASP, 2 runs (100 atoms): 383 to 567 s each on 16 vCPUs (Intel Xeon).", "r²SCAN+rVV10 elastic constants in VASP, 6 runs (100 atoms): 861 to 1,426 s each on 16 vCPUs (AMD EPYC).", "HSE06 levels in VASP, 4 runs (100 atoms): 102 to 143 s each on 16 vCPUs (AMD EPYC).", "r²SCAN optical spectrum in VASP, 4 runs (100 atoms): 434 to 852 s each on 16 vCPUs (AMD EPYC, Intel Xeon).", "r²SCAN response to a field in VASP, with no result, 2 runs: 85 to 125 s each on 16 vCPUs (AMD EPYC)."]}